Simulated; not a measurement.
{"formula": "Y4Pd12In", "space_group": "Im-3m", "property": "relaxed structure and formation energy", "method": {"name": "r²SCAN", "program": "dft", "known_error": "On alloys and other crystals with few anions or none in our tests, it missed measured formation enthalpies by 0.05 eV per atom and volumes by 1.5% on average. Its competing phases and elements may have used any of our builds. Put on one zero, their energies agreed within 0.13 meV per atom in nine of ten, but about one magnetic run in fifty ended in another state."}, "notes": ["A learned potential took the relaxation's first steps, and DFT finished it. No distortion of lower symmetry was looked for, except any that an order of spins or orbitals brings, so the crystal may be unstable against one.", "The hull is built from a list of measured and predicted phases of these elements, in the same method. Most of those were relaxed by a learned potential and then loosely by DFT, which in a few left the potential's cell as it was.", "In our tests the cohesive energies of 22 transition metals missed by 0.4 eV per atom on average, and a compound carries its elements' errors in proportion.", "The states at the Fermi level are averaged over about 0.1 eV.", "A label such as Pd1 counts that element's sites, in the structure's order.", "The formation energy is relative to hcp Y (ferromagnetic in r²SCAN, unlike the real metal; the moments lower that metal by about 40 meV per Y atom), fcc Pd (ferromagnetic in r²SCAN, unlike the real metal; the moments lower that metal by about 10 meV per Pd atom) and tetragonal In.", "Our list of phases has no other structure of this formula, so none was compared."], "values": {"formation_energy_eV_per_atom": -0.844, "energy_above_hull_meV_per_atom": 23, "cohesive_energy_eV_per_atom": 4.85, "band_gap_eV": 0.0, "states_at_fermi_level_per_eV_per_atom": 0.17, "unenhanced_sommerfeld_coefficient_mJ_per_K2_per_mol_of_atoms": 0.41, "density_g_per_cm3": 9.47, "volume_Å3_per_atom": 18.02, "magnetic_order": "none", "dimensions_of_bonding": 3, "is_polar": false, "nearest_neighbours_Å": {"Pd–In": 2.55, "Pd–Pd": 2.72, "Y–Pd": 3.0}, "neighbours": {"Y": "12 Pd (6 at 3.00 and 6 at 3.03 Å) [distorted cuboctahedron]", "Pd1": "8 Pd (4 at 2.72 and 4 at 3.00 Å) and 4 Y at 3.00 Å [cuboctahedron]", "Pd2": "1 In at 2.55 Å, 4 Pd at 2.72 Å and 4 Y at 3.03 Å", "In": "6 Pd at 2.55 Å [octahedron]"}, "shortest_distances_of_other_pairs_Å": {"Y–In": 3.68}, "lowest_mixture_of_other_formulas": [{"formula": "YPd3", "space_group": "Pm-3m", "share_of_atoms": 0.824, "formation_energy_eV_per_atom": -0.883, "structure_is_from": "the Materials Project"}, {"formula": "YPd3In2", "space_group": "Pnma", "share_of_atoms": 0.176, "formation_energy_eV_per_atom": -0.791, "structure_is_by_analogy": true}], "energy_above_that_mixture_meV_per_atom": 23}, "structure": {"cell": {"a": 8.494}, "sites": [["Y", "8c", 0.25, 0.25, 0.25], ["Pd", "12d", 0.25, 0, 0.5], ["Pd", "12e", 0.3008, 0, 0], ["In", "2a", 0, 0, 0]], "relaxed_in": "r²SCAN", "before_relaxation": {"source": "a calculated one from the Alexandria database", "space_group": "Im-3m", "cell": {"a": 8.571}, "sites": [["Y", "8c", 0.25, 0.25, 0.25], ["Pd", "12d", 0.25, 0, 0.5], ["Pd", "12e", 0.3005, 0, 0], ["In", "2a", 0, 0, 0]]}}, "notes_on_the_results": {"notes": ["The relaxed crystal is itself among the listed phases, one from Alexandria.", "No lower state came from starting with parallel spins."]}, "run_times": {"relaxation_and_ground_state": ["The learned potential PET-MAD, first guess at the structure, which DFT may not use (17 atoms): 28 s on 4 vCPUs (AMD EPYC).", "r²SCAN single point, 5 runs (17 atoms): from 11 s (5×5×5 k-mesh, light settings) to 29 s (5×5×5 k-mesh, spin-polarised, light settings) on 4 vCPUs (Intel Xeon), summing to 1.8 min.", "r²SCAN relaxation (17 atoms, 5×5×5 k-mesh, 6 steps): 11 s on 16 vCPUs (Intel Xeon).", "r²SCAN single point with band energies (17 atoms, 6×6×6 k-mesh, bands at 47 k-points): 16 s on 16 vCPUs (AMD EPYC).", "Together these used 16 vCPU-minutes."]}}